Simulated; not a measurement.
{"formula": "CsUS2", "space_group": "R-3m", "property": "relaxed structure and formation energy", "method": {"name": "r²SCAN+rVV10", "program": "dft", "known_error": "On compounds of Pa to Cm in our tests, with or without rVV10, it missed over 50 measured formation enthalpies by 0.07 to 0.08 eV per atom and 147 volumes by 2.2% on average. Its competing phases and elements may have used any of our builds. Put on one zero, their energies agreed within 0.13 meV per atom in nine of ten, but about one magnetic run in fifty ended in another state."}, "notes": ["A learned potential took the relaxation's first steps, and DFT finished it. No distortion of lower symmetry was looked for, except any that an order of spins or orbitals brings, so the crystal may be unstable against one.", "In our tests the cohesive energies of Th to Cm missed by up to 1 eV per atom.", "The formation energy is relative to bcc Cs, α-U and orthorhombic S₈.", "A partly filled 5f shell has several states in r²SCAN, and a calculation can end in one that is up to 0.1 eV per atom above the lowest, with another gap and another ranking of the magnetic orders.", "The moments on uranium are the spins alone, without the orbital moment, which opposes the spin and is usually as large or larger. The real moments on uranium, and their order, may be quite different, or they may vanish.", "Uranium has no stable isotope, so this crystal is radioactive.", "r²SCAN+rVV10 can give a metal moments that are too large, or that the real one lacks, and can choose the wrong order."], "caution": "Some of these results are doubtful; see the notes after them.", "structure": {"cell": {"a": 4.136, "c": 24.256}, "sites": [["Cs", "3a", 0, 0, 0], ["U", "3b", 0, 0, 0.5], ["S", "6c", 0, 0, 0.2291]], "relaxed_in": "r²SCAN+rVV10", "before_relaxation": {"source": "a calculated one from the Alexandria database", "space_group": "R-3m", "cell": {"a": 4.089, "c": 24.414}, "sites": [["Cs", "3a", 0, 0, 0], ["U", "3b", 0, 0, 0.5], ["S", "6c", 0, 0, 0.2276]]}}, "values": {"formation_energy_eV_per_atom": -1.768, "cohesive_energy_eV_per_atom": 5.0, "band_gap_eV": 0.0, "states_at_fermi_level_per_eV_per_atom": 0.19, "unenhanced_sommerfeld_coefficient_mJ_per_K2_per_mol_of_atoms": 0.44, "density_g_per_cm3": 6.03, "volume_Å3_per_atom": 29.95, "magnetic_order": "ferromagnetic", "kind_of_order_is_decided_in_this_method": false, "net_moment_μB_per_formula_unit": 3.0, "dimensions_of_bonding": 3, "is_polar": false, "nearest_neighbours_Å": {"U–S": 2.83, "Cs–S": 3.48}, "neighbours": {"Cs": "6 S at 3.48 Å", "U": "6 S at 2.83 Å [US₆ octahedron, angles 86 to 94°]", "S": "3 U at 2.83 Å and 3 Cs at 3.48 Å"}}, "notes_on_the_results": {"notes": ["The states at the Fermi level are averaged over about 0.1 eV. Its bands overlap so little that this average may be what gives it most of them, so they and the Sommerfeld coefficient are only rough.", "Through its 6 S, U shares edges with 6 U. That count leaves out Cs.", "No energy above the hull was calculated in this method.", "The magnetic order is undecided, since the lowest states are too close to rank with confidence.", "It has no gap, as the valence and conduction bands overlap, by at least 0.03 eV. r²SCAN puts the filled 5f levels of uranium too high and the empty ones too low, which can close a gap, and then makes its magnetic order unreliable.", "Its bands, in r²SCAN+rVV10, touch or overlap only slightly, and that functional can close a real gap.", "The f electrons can settle in several states here, and a plain start needn't reach the lowest. So after a first relaxation and search of the magnetic orders, the DFT code searched for it, on coarse settings and with no symmetry imposed. The r²SCAN+rVV10 structure and order were then found again, starting from that search's orbitals, which may have less symmetry than the structure that is given. A lower state may still exist, as in a larger cell. Each search of the orbitals was also tried with a negligible U, of 10⁻⁶ eV, which can change where it ends. The crystal isn't compared with competing phases, since their orbitals weren't searched in that way. The ground state wasn't run with spin–orbit coupling, since such a run can't be started from chosen orbitals here."]}, "run_times": {"relaxation_and_ground_state": ["The learned potential PET-OMat, first guess at the structure, which DFT may not use (4 atoms): 9 s on 4 vCPUs (Intel Xeon).", "r²SCAN+rVV10 single point, 16 runs: from 21 s (4 atoms, 100 k-points, spin-polarised) to 32 min (16 atoms, 120 k-points, spin-polarised, light settings) on 4 vCPUs, summing to 91 min.", "r²SCAN+rVV10 single point, 8 runs (spin-polarised): from 14 s (8 atoms, 200 k-points, light settings) to 9.2 min (16 atoms, 144 k-points, light settings) on 16 vCPUs, summing to 22 min.", "r²SCAN+rVV10 single point, 2 runs (4 atoms, spin-polarised): 48 s (196 k-points) and 11 min (2,048 k-points) on 8 vCPUs (Intel Xeon).", "r²SCAN+rVV10 relaxation, 5 runs (spin-polarised): from 41 s (4 atoms, 392 k-points, 5 steps) to 58 min (8 atoms, 952 k-points, 7 steps) on 16 vCPUs, summing to 1.8 h.", "r²SCAN+rVV10 relaxation (4 atoms, 360 k-points, spin-polarised, 7 steps): 24 min on 4 vCPUs (Intel Xeon).", "r²SCAN+rVV10 single point (4 atoms, 400 k-points, light settings): 5 s on 4 vCPUs (Intel Xeon).", "r²SCAN+rVV10 search for the lowest filling of the orbitals, 2 runs (4 atoms, 25 k-points, spin-polarised, light settings): 40 to 53 s each on 8 vCPUs (Intel Xeon).", "r²SCAN+rVV10 search for the lowest filling of the orbitals, 4 runs (spin-polarised, light settings): from 20 s (4 atoms, 24 k-points) to 2.1 min (8 atoms, 16 k-points) on 4 vCPUs (Intel Xeon), summing to 5.7 min.", "r²SCAN+rVV10 single point with band energies (4 atoms, 1,904 k-points, bands at 930 k-points, spin-polarised): 6.4 min on 16 vCPUs (Intel Xeon).", "r²SCAN+rVV10 single point with band energies, 4 runs (4 atoms, 1,904 k-points, spin-polarised): from 17 min to 25 min (both of those: bands at 30 k-points) on 4 vCPUs (Intel Xeon), summing to 85 min.", "Together these used 51 vCPU-hours."]}}